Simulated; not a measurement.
{"formula": "RuPdAl2", "space_group": "P4/mmm", "property": "Bader charges", "method": {"name": "r²SCAN, with Bader's analysis of the density", "program": "our DFT code", "known_error": "In our tests on over 100 crystals, our DFT code's and VASP's mean charges of an element differed by 0.01 e in the median, and by about 0.3 e at most, in perchlorates, where our DFT code's match a calculation with all the electrons."}, "notes": ["A Bader charge is not an oxidation state: in a salt it's usually smaller, and in an alloy it also counts how the atoms share the space.", "Our own script averages the atoms' charges, and gives any maximum of the density on a bond between two like atoms of a non-metal or metalloid to those atoms.", "Electrons between the atoms, as in an electride, count as an atom's unless the density has a maximum there."], "values": {"mean_charges_e": {"Ru": -2.24, "Pd": -1.78, "Al": 2.01}, "mean_basin_volumes_Å3": {"Ru": 22.8, "Pd": 20.6, "Al": 5.4}}, "structure": {"cell": {"a": 4.198, "c": 3.073}, "sites": [["Ru", "1a", 0, 0, 0], ["Pd", "1c", 0.5, 0.5, 0], ["Al", "2e", 0, 0.5, 0.5]], "relaxed_in": "r²SCAN", "starting_structure": "a calculated one from the Alexandria database"}, "ground_state": {"method": "r²SCAN", "program": "our DFT code", "energy_above_hull_meV_per_atom": 0, "magnetic_order": "none"}, "run_times": {"this_property": ["Our DFT code, r²SCAN single point with Bader charges (4 atoms, 3,630 k-points): 22 s on 4 vCPUs (Intel Xeon)."]}}